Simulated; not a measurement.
{"formula": "CsTlHgCl4", "space_group": "P2_1/m", "property": "refractive index and optical absorption", "method": {"name": "r²SCAN+rVV10 by independent particles, moved to HSE06's gap, without excitons, local fields, phonons or spin–orbit coupling", "program": "dft", "known_error": "In our tests on 54 crystals with direct gaps over 1.2 eV, it missed the refractive index measured below the gap by 3% on average, while Abbe numbers were about a quarter too high, and absorption near the edge was often only half the measured."}, "notes": ["If p, d or f levels of Tl and Hg form a band edge, spin–orbit coupling mixes them, which can brighten a weak or forbidden transition, though not one that parity forbids, and can shrink the spread between polarisations.", "The onsets share the error of HSE06's gap. In our tests on 150 semiconductors to which it gave 1 to 4 eV, HSE06 missed the measured gap by 0.3 eV on average, and was up to about 1 eV too narrow in ionic ones.", "In our tests on five halides of Tl or Pb, HSE06's gap with the coupling was 0.4 to 1.0 eV narrower than the measured one.", "Coordinates of k are in the reciprocal axes of the conventional cell.", "The remaining notes are on the crystal's structure and ground state.", "Without spin–orbit coupling, the gap in r²SCAN+rVV10 of a halide of Tl or Pb is typically about 10% too narrow."], "caution": "Some of these results are doubtful; see the notes after them.", "values": {"refractive_index_at_long_wavelengths": 1.89, "electronic_permittivity": 3.57, "refractive_index_at_589_nm": 1.94, "refractive_index_at_589_nm_by_polarisation": {"along b": 1.89, "nearly perpendicular to the bc plane": 1.92, "at 3° from c": 2.01}, "birefringence_at_long_wavelengths": 0.104, "birefringence_at_589_nm": 0.114, "abbe_number": 23, "onset_of_direct_absorption_at_1_per_μm_eV": 4.02, "onset_above_band_gap_eV": 0.16, "onset_of_direct_absorption_at_10_per_μm_eV": 4.18, "direct_absorption_at_589_nm_per_μm": 0, "efficiency_of_an_ideal_solar_cell_0.5_μm_thick_by_direct_absorption_percent": 0.0}, "structure": {"cell": {"a": 6.262, "b": 7.294, "c": 10.547, "beta": 115.77}, "sites": [["Cs", "2e", 0.1872, 0.25, 0.4198], ["Tl", "2e", 0.35, 0.25, 0.9926], ["Hg", "2e", 0.724, 0.25, 0.8027], ["Cl", "2e", 0.8364, 0.25, 0.6105], ["Cl", "2e", 0.9023, 0.25, 0.0625], ["Cl", "4f", 0.5757, 0.0145, 0.2558]], "relaxed_in": "r²SCAN+rVV10", "starting_structure": "a calculated one from the Alexandria database"}, "ground_state": {"method": "r²SCAN+rVV10", "program": "dft", "energy_above_hull_meV_per_atom": 36, "magnetic_order": "none"}, "notes_on_the_results": {"notes": ["Every transition is moved up by 0.73 eV, which makes the least direct gap 3.97 eV, as in HSE06. The band gap in HSE06 is 3.86 eV, and without phonons nothing is absorbed between the two.", "The transition across r²SCAN+rVV10's least direct gap, at the zone-boundary point k = (0.5, 0, 0), is forbidden or nearly so: its Kane energy 2|p|²/m is under 0.01 eV. The first transition at that point whose mean Kane energy is 1 eV or more lies 1.78 eV higher.", "Some polarisation reaches 1 per μm at 3.99 eV, and at 4.08 eV all of them do, a spread of 0.09 eV. The first polarisation lies at 3° from a and the last at 40° from c, 80° apart.", "Up to 11 eV, the mean ε₂, smoothed by 0.1 eV, has 5 peaks, of which the lowest in energy and the most prominent are 2.5 at 4.9 eV, 5.3 at 6.5 eV, 3.9 at 8.1 eV and 3.4 at 9.3 eV.", "Spin–orbit coupling, which is left out, narrows the least direct gap by 0.05 eV, and may move the onsets by as much.", "The remaining notes are on the crystal's structure and ground state.", "The crystal's relaxation moved far from the starting structure."]}, "run_times": {"this_property": ["HSE06 single point with band energies (14 atoms, 12 k-points, bands at 7 k-points): 19 s on 16 vCPUs (Intel Xeon).", "r²SCAN+rVV10 single point with independent-particle optics (14 atoms, 40 k-points, 146 bands, k·p interpolation between the k-points): 95 s on 4 vCPUs (Intel Xeon).", "r²SCAN+rVV10 single point with independent-particle optics (14 atoms, 40 k-points, 1 k-point for the optics, 32 empty bands): 54 s on 4 vCPUs (Intel Xeon).", "Together these used 15 vCPU-minutes."]}}